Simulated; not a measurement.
{"formula": "Rh2TiSn", "space_group": "I4/mmm", "property": "relaxed structure and ground state", "method": {"name": "OFR2", "program": "VASP 6.6.1", "in_general": "The crystal is relaxed with density functional theory in VASP, a plane-wave PAW code, using OFR2, a meta-GGA functional that takes the density's Laplacian in place of the orbitals' kinetic energy, with spin. DFT starts from a learned potential's guess (PET-MAD or PET-OMat) where that lies near the starting structure, and from the starting structure too where the guess goes far. A few collinear magnetic orders are tried wherever a moment survives, and the relaxation keeps the starting symmetry unless such an order lowers it. All this is at 0 K, for perfectly ordered crystals, without zero-point energy, spin–orbit coupling, a Hubbard U or long-range dispersion forces. VASP gives the energies, forces and stresses, and our own optimiser moves the atoms and the cell, with the stress corrected for the finite cutoff. In our tests 14 of 17 magnets with up to four atoms gave a result, for 4 to 38 core-hours each, and most larger ones hadn't after three hours on 16 CPUs. Its stress missed its energy's slope by enough to move the volumes of elemental H, Mn and Fe by 4 to 5%, and its forces on Zr were noisy by up to 0.08 eV/Å. Two elements that it doesn't take here converged in it to energies that seem too low by over 0.1 eV per atom, and a compound could do the same.", "caveats": ["In our tests this functional took one or more elements, which it isn't run on, to energies that seem too low by over 0.1 eV per atom. A compound could do the same."]}, "structure": {"cell": {"a": 4.097, "c": 7.305}, "sites": [["Rh", "4d", 0, 0.5, 0.25], ["Ti", "2a", 0, 0, 0], ["Sn", "2b", 0, 0, 0.5]], "relaxed_in": "OFR2", "starting_structure": "a calculated one from the Open Quantum Materials Database", "before_relaxation": {"space_group": "I4/mmm", "cell": {"a": 4.146, "c": 7.364}, "sites": [["Rh", "4d", 0, 0.5, 0.25], ["Ti", "2a", 0, 0, 0], ["Sn", "2b", 0, 0, 0.5]]}}, "values": {"volume_Å3_per_atom": 15.33, "density_g_per_cm3": 10.09, "formation_energy_eV_per_atom": -0.743, "band_gap_eV": 0.0, "magnetic_order": "none"}, "notes_on_the_results": {"notes": ["Relaxed Rh₂TiSn: space group I4/mmm, 4 atoms in the primitive cell, 15.33 Å³ per atom, 10.09 g/cm³", "Neighbours: Rh has 4 Ti at 2.74 Å, 4 Sn at 2.74 Å and 4 Rh at 2.90 Å [cuboctahedron]. Ti has 8 Rh at 2.74 Å and 4 Sn at 2.90 Å [cuboctahedron]. Sn has 8 Rh at 2.74 Å and 4 Ti at 2.90 Å [cuboctahedron].", "Formation energy: −0.743 eV per atom, from fcc Rh (space group Fm-3m), hcp Ti (space group P6_3/mmc) and grey Sn (space group Fd-3m).", "Magnetism: no moments. No lower state came from starting with parallel spins.", "Band gap (OFR2): none, so it is a metal. The density of states at the Fermi level, averaged over about 0.1 eV, is 0.40 per eV per atom."]}, "run_times": {"this_calculation": ["The learned potential PET-MAD, first guess at the structure, which DFT may not use (4 atoms): 10 s on 4 vCPUs (Intel Xeon).", "VASP, OFR2 single point, 3 runs (4 atoms, light settings): from 52 s (432 k-points) to 74 s (432 k-points, spin-polarised) on 4 vCPUs (AMD EPYC), summing to 3.3 min.", "The learned potential PET-OMat, finite-difference Hessian to precondition DFT's relaxation, 2 runs (4 atoms): 7 to 19 s each on 4 vCPUs (Intel Xeon).", "VASP, OFR2 relaxation (4 atoms, 7×7×7 k-mesh, 3 steps): 2.5 min on 4 vCPUs (AMD EPYC).", "VASP, OFR2 relaxation (4 atoms, 2,025 k-points, 4 steps): 5.5 min on 16 vCPUs (AMD EPYC).", "VASP, OFR2 single point with band energies (4 atoms, 800 k-points, bands at 199 k-points): 2.2 min on 16 vCPUs (AMD EPYC).", "Together these used 2.5 vCPU-hours."]}}